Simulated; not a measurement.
{"formula": "AuInGa3", "space_group": "P2_1/m", "property": "electric field gradients and quadrupole couplings", "method": {"name": "r²SCAN", "program": "dft", "known_error": "These runs use's own PAW data, which differ from the ground state's."}, "notes": ["The gradients are for atoms at rest. Vzz is the tensor's principal value of largest size. A coupling is the size of eQVzz/h, for the isotope's tabulated quadrupole moment Q (Stone, IAEA, INDC(NDS)-0833, 2021). A site's number counts its element's sites in the structure's order.", "Spin–orbit coupling is left out, which can move the gradients at and beside Au and In. In our tests it moved some heavy elements' by next to nothing, and Bi's in Bi₂Se₃ by over half."], "caution": "Some of these results are doubtful; see the notes after them.", "values": {"sites": {"Au": {"Vzz_1e21_V_per_m2": 7.94, "asymmetry": 0.07, "Vzz_axis": "towards a neighbouring Ga", "isotope": "197Au", "quadrupole_coupling_size_MHz": 105, "highest_NQR_line_MHz": 52.5}, "In": {"Vzz_1e21_V_per_m2": 10.7, "asymmetry": 0.68, "isotope": "115In", "quadrupole_coupling_size_MHz": 199, "highest_NQR_line_MHz": 31.9}, "Ga1": {"Vzz_1e21_V_per_m2": 7.33, "asymmetry": 0.97, "isotope": "69Ga", "quadrupole_coupling_size_MHz": 30.3, "highest_NQR_line_MHz": 17.4}, "Ga2": {"Vzz_1e21_V_per_m2": 5.37, "asymmetry": 0.07, "isotope": "69Ga", "quadrupole_coupling_size_MHz": 22.2, "highest_NQR_line_MHz": 11.1}, "Ga3": {"Vzz_1e21_V_per_m2": 3.04, "asymmetry": 0.06, "isotope": "69Ga", "quadrupole_coupling_size_MHz": 12.6, "highest_NQR_line_MHz": 6.29}}}, "structure": {"cell": {"a": 6.848, "b": 4.411, "c": 6.745, "beta": 90.33}, "sites": [["Au", "2e", 0.2479, 0.25, 0.1158], ["In", "2e", 0.6254, 0.25, 0.3878], ["Ga", "2e", 0.1128, 0.25, 0.4796], ["Ga", "2e", 0.5315, 0.25, 0.8524], ["Ga", "2e", 0.9659, 0.25, 0.8488]], "relaxed_in": "r²SCAN", "starting_structure": "a calculated one from the Alexandria database"}, "ground_state": {"method": "r²SCAN", "program": "dft", "energy_above_hull_meV_per_atom": 114, "magnetic_order": "none"}, "notes_on_the_results": {"notes": ["By Löwdin's projections in the DFT code, Au's d orbitals hold 9.53 electrons, and dxy + dx²−y² − (dxz + dyz)/2 − dz² is −0.03, with z along the axis of Vzz. These counts move charge from anions to cations, so they compare only between sites with like neighbours, and to about 0.03 electron. A positive imbalance makes Vzz more positive, but uneven p orbitals, which aren't counted, often outweigh it.", "The gradient at Au is less sure than the known error says. Those of linear gold(I) were 11 to 38% too small, and those of square-planar gold(III) up to 1.9 mm/s off, most of all where the measured one is near zero.", "At In, Ga1, Ga2 and Ga3, a coarser mesh of k-points may change the gradient by up to a quarter, or by 0.04 × 10²¹ V/m² where it is small.", "Where the asymmetry is near 1, Vzz's sign and axis say little."]}, "run_times": {"this_property": ["r²SCAN single point with electric field gradients (10 atoms, 1,872 k-points): 29 s on 16 vCPUs (Intel Xeon).", "r²SCAN single point with electric field gradients on a coarser k-mesh as a check (10 atoms, 924 k-points): 2.2 min on 4 vCPUs (Intel Xeon).", "r²SCAN single point (10 atoms, 400 k-points): 18 s on 16 vCPUs (AMD EPYC).", "Together these used 21 vCPU-minutes."]}}